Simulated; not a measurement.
{"series": "Au on In's site in In2O3, at each charge, as a scatterer of heat", "what_changes": "the charge", "about": "These values are gathered from the members' own records, and the series may have further members that aren't given here. A pair of members is compared in the methods that have both. The methods disagree on it if two put it in opposite orders, each by more than any stated margin, and it's otherwise too close to tell if one is within that margin. Signs are counted likewise. A percentage is null where the mean size is within the margin. Agreement between methods doesn't show that they're right.", "quantities": [{"quantity": "the thermal resistivity that 1e20 defects per cm³ add at 300 K, in m K/kW", "methods_and_checks": ["Each value is from VASP's force constants in that method, our T-matrix for one defect, and phono3py's Boltzmann equation, with our own sum over the three lowest branches. HSE06 and PBEsol take part of their force constants from r²SCAN, so the three aren't independent. Scattering by free carriers is left out, and for dopants that give them the measured added resistivity is typically four times r²SCAN's. For other impurities r²SCAN's is typically off by a factor of 1.6, either way. Both missed our pass mark of 1.5. Defects nearly always lower the conductivity, so the tally of signs says little here."], "members": [{"member": "a charge of +2", "note": "It's at 8a (0, 0, 0).", "r²SCAN": 8.08, "HSE06": 7.71, "PBEsol": 8.65}, {"member": "a charge of 0", "note": "It's at 8a (0, 0, 0).", "r²SCAN": 11.1, "HSE06": 9.68, "PBEsol": 11.3}], "agreement": {"all methods": {"on_each_member's_sign": {"agree": 2, "disagree": 0}, "on_each_pair's_order": {"agree": 1, "disagree": 0}}, "HSE06 against r²SCAN": {"on_each_member's_sign": {"agree": 2, "disagree": 0}, "on_each_pair's_order": {"agree": 1, "disagree": 0}, "mean_difference": -0.895, "mean_absolute_difference_as_percent_of_the_mean_size": 9.3, "mean_absolute_difference_in_changes_between_members_as_percent_of_their_mean_size": 34.8}, "PBEsol against r²SCAN": {"on_each_member's_sign": {"agree": 2, "disagree": 0}, "on_each_pair's_order": {"agree": 1, "disagree": 0}, "mean_difference": 0.385, "mean_absolute_difference_as_percent_of_the_mean_size": 4.0, "mean_absolute_difference_in_changes_between_members_as_percent_of_their_mean_size": 12.3}}}, {"quantity": "the fall in the conductivity, as a mean over directions, at 300 K with 1e20 defects per cm³, in per cent", "methods_and_checks": ["Each value is from VASP's force constants in that method, our T-matrix for one defect, and phono3py's Boltzmann equation, with our own sum over the three lowest branches. HSE06 and PBEsol take part of their force constants from r²SCAN, so the three aren't independent. Scattering by free carriers is left out, and for dopants that give them the measured added resistivity is typically four times r²SCAN's. For other impurities r²SCAN's is typically off by a factor of 1.6, either way. Both missed our pass mark of 1.5. Defects nearly always lower the conductivity, so the tally of signs says little here."], "members": [{"member": "a charge of +2", "note": "It's at 8a (0, 0, 0).", "r²SCAN": 9.4, "HSE06": 8.7, "PBEsol": 9.5}, {"member": "a charge of 0", "note": "It's at 8a (0, 0, 0).", "r²SCAN": 12.5, "HSE06": 10.6, "PBEsol": 12.1}], "agreement": {"margin": 1.0, "all methods": {"on_each_member's_sign": {"agree": 2, "disagree": 0}, "on_each_pair's_order": {"agree": 1, "disagree": 0}}, "HSE06 against r²SCAN": {"on_each_member's_sign": {"agree": 2, "disagree": 0}, "on_each_pair's_order": {"agree": 1, "disagree": 0}, "mean_difference": -1.3, "mean_absolute_difference_as_percent_of_the_mean_size": 11.9, "mean_absolute_difference_in_changes_between_members_as_percent_of_their_mean_size": 38.7}, "PBEsol against r²SCAN": {"on_each_member's_sign": {"agree": 2, "disagree": 0}, "on_each_pair's_order": {"agree": 1, "disagree": 0}, "mean_difference": -0.15, "mean_absolute_difference_as_percent_of_the_mean_size": 2.3, "mean_absolute_difference_in_changes_between_members_as_percent_of_their_mean_size": 16.1}}}, {"quantity": "the guest's mean stiffness against being moved alone, as a change in per cent from that of the atom that it replaces", "methods_and_checks": ["Each value is from VASP's force constants in that method, our T-matrix for one defect, and phono3py's Boltzmann equation, with our own sum over the three lowest branches. HSE06 and PBEsol take part of their force constants from r²SCAN, so the three aren't independent. Scattering by free carriers is left out, and for dopants that give them the measured added resistivity is typically four times r²SCAN's. For other impurities r²SCAN's is typically off by a factor of 1.6, either way. Both missed our pass mark of 1.5."], "members": [{"member": "a charge of +2", "note": "It's at 8a (0, 0, 0).", "r²SCAN": 158.0, "HSE06": 184.0, "PBEsol": 169.0}, {"member": "a charge of 0", "note": "It's at 8a (0, 0, 0).", "r²SCAN": 59.0, "HSE06": 70.0, "PBEsol": 67.0}], "agreement": {"margin": 2.0, "all methods": {"on_each_member's_sign": {"agree": 2, "disagree": 0}, "on_each_pair's_order": {"agree": 1, "disagree": 0}}, "HSE06 against r²SCAN": {"on_each_member's_sign": {"agree": 2, "disagree": 0}, "on_each_pair's_order": {"agree": 1, "disagree": 0}, "mean_difference": 18.5, "mean_absolute_difference_as_percent_of_the_mean_size": 17.1, "mean_absolute_difference_in_changes_between_members_as_percent_of_their_mean_size": 15.2}, "PBEsol against r²SCAN": {"on_each_member's_sign": {"agree": 2, "disagree": 0}, "on_each_pair's_order": {"agree": 1, "disagree": 0}, "mean_difference": 9.5, "mean_absolute_difference_as_percent_of_the_mean_size": 8.8, "mean_absolute_difference_in_changes_between_members_as_percent_of_their_mean_size": 3.0}}}]}